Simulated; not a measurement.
{"formula": "Ag3AuSe2", "space_group": "I4_132", "property": "point defect", "of": {"defect": "interstitial Se"}, "method": {"name": "r²SCAN supercell at one k-point, searched from several starting structures in PBEsol, corrected for its size, and set against HSE06's band edges", "program": "VASP 6.6.1, with our DFT code for the band edges and the permittivity, and pydefect 0.10.1 for the correction"}, "notes": ["Charges from 0 to −2 were calculated, in a supercell of 48 atoms whose images lie 10.0 Å apart. There, at one mean-value k-point, away from Γ, VASP relaxed eight defect structures with PBEsol, and then, with r²SCAN, the best at each charge that the defect held. A relaxation stops, often at its first step in the second functional, once it is predicted to gain under 4 meV more in the first or 8 meV in the second, and that gain is counted. One that runs out of steps may have up to 50 meV left. The size correction (after Kumagai and Oba) uses a static permittivity of 21, from our DFT code's perturbation theory with r²SCAN. That functional gives this crystal a direct gap of only 0.43 eV, so the permittivity is a rough one, from a coarse k-mesh that avoids the points of high symmetry.", "Only its likeliest places were calculated, so a lower one may have been missed. Only the nearest neighbours are listed, so longer bonds may be left out.", "The remaining notes are on the crystal's structure and ground state.", "r²SCAN puts Cu's and Ag's filled d levels too high, so such a compound's gap is typically 0.6 to 1.1 eV too narrow, and can close."], "caution": "The crystal's structure or ground state is in some doubt; see the notes after the results.", "structure": {"cell": {"a": 10.036}, "sites": [["Ag", "24f", 0.3708, 0, 0.25], ["Au", "8a", 0.125, 0.125, 0.125], ["Se", "16e", 0.2675, 0.2675, 0.2675]], "relaxed_in": "r²SCAN", "starting_structure": "a measured one from the Crystallography Open Database"}, "values": {"host_band_gap_eV": 0.89, "stable_charges": [0], "further_charges_may_be_stable": true, "transition_levels": [], "formation_energy_with_fermi_level_at_valence_band_top_eV": {"0": 1.1}, "formation_energy_with_fermi_level_in_mid_gap_eV": 1.1, "growth_for_these_energies": {"favours_the_defect": "most", "chemical_potentials_from_elements_at_0_K_eV": {"Se": -0.05}, "in_equilibrium_with": ["solid Ag₂Se from the Materials Project", "solid AgAuSe₂ from Alexandria"]}, "opposite_growth": {"chemical_potentials_from_elements_at_0_K_eV": {"Se": -0.33}, "in_equilibrium_with": ["solid Ag₃Au from the Materials Project"], "adds_to_formation_energy_eV": 0.28}}, "ground_state": {"method": "r²SCAN", "program": "our DFT code", "energy_above_hull_meV_per_atom": 0, "magnetic_order": "none"}, "notes_on_the_results": {"notes": ["Aligned by the mean electrostatic potential, HSE06's valence-band top lies 0.37 eV below r²SCAN's, and its conduction-band bottom 0.12 eV above r²SCAN's, whose gap is 0.40 eV with the supercell's settings. These values leave out spin–orbit coupling, which widens the ground state's gap by 0.02 eV. Unless it is said below, a deep level stays put while those edges move, so its depth changes by that edge's shift.", "The defect is neutral at every Fermi level, with no level in the gap.", "At a charge of 0, it has 1 Se at 2.39 Å and 3 Ag at 2.53 to 2.71 Å, and one Se atom has moved 1.0 Å away from it.", "From its element at 0 K, whatever else that would form, it costs 0.05 eV less.", "No run was made at a positive charge, since the search stops where PBEsol shows no level of the defect's own for more holes, so such a state isn't ruled out.", "The remaining notes are on the crystal's structure and ground state.", "The ground state's band edges weren't searched for again with spin–orbit coupling, so its gap with that may be too wide."], "on_the_method": {"known_error": "This sort of defect wasn't checked systematically, but donors' levels deeper than 0.1 eV were 0.4 eV from measured ones on average, and anion vacancies' 0.6 eV; formation energies were 0.5 eV off for Schottky and Frenkel pairs, nearly all in halides, and a like calculation of neutral oxygen vacancies was 0.8 eV off."}}, "run_times": {"this_property": ["Our DFT code, HSE06 single point, 2 runs (24 atoms, 3×3×3 k-mesh): 1.7 min each on 16 vCPUs (AMD EPYC).", "Our DFT code, r²SCAN single point with band energies (24 atoms, 32 k-points, bands at 4 k-points): 22 s on 4 vCPUs (AMD EPYC).", "Our DFT code, r²SCAN DFPT permittivity and Born charges with their ground state (24 atoms, 3×3×3 k-mesh): 12 min on 16 vCPUs (AMD EPYC).", "Our DFT code, r²SCAN DFPT Γ-point phonons with their ground state (24 atoms, 3×3×3 k-mesh): 35 min on 16 vCPUs (AMD EPYC).", "pydefect, finite-size charge corrections, 3 runs: 2 s each on 4 vCPUs (AMD EPYC), summing to 6 s.", "Its runs, timed or not, include those on the perfect crystal, and any on an element, but not those behind its hull of competing phases."]}}